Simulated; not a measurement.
{"formula": "HfZrP2", "space_group": "P-3m1", "property": "relaxed structure and formation energy", "method": {"name": "r²SCAN", "program": "dft", "known_error": "On compounds other than oxides and halides in our tests, it missed measured formation enthalpies by 0.06 eV per atom and volumes by 1.6% on average. Its competing phases and elements may have used any of our builds. Put on one zero, their energies agreed within 0.13 meV per atom in nine of ten, but about one magnetic run in fifty ended in another state."}, "notes": ["A learned potential took the relaxation's first steps, and DFT finished it. No distortion of lower symmetry was looked for, except any that an order of spins or orbitals brings, so the crystal may be unstable against one.", "The values with spin–orbit coupling rest on a further run, with no atom moved. All the others leave it out.", "The hull is built from a list of measured and predicted phases of these elements, in the same method. Most of those were relaxed by a learned potential and then loosely by DFT, which in a few left the potential's cell as it was.", "In our tests the cohesive energies of 22 transition metals missed by 0.4 eV per atom on average, and a compound carries its elements' errors in proportion.", "The states at the Fermi level are averaged over about 0.1 eV.", "A label such as P1 counts that element's sites, in the structure's order.", "The formation energy is relative to hcp Hf, ω-Zr (lower in r²SCAN than its usual form) and black P (measured enthalpies usually start from red P or else from white P, which lies higher)."], "structure": {"cell": {"a": 3.687, "c": 12.459}, "sites": [["Hf", "2d", "1/3", "2/3", 0.1155], ["Zr", "2d", "1/3", "2/3", 0.3832], ["P", "1a", 0, 0, 0], ["P", "1b", 0, 0, 0.5], ["P", "2d", "1/3", "2/3", 0.7538]], "relaxed_in": "r²SCAN", "before_relaxation": {"source": "a calculated one from the Open Quantum Materials Database", "space_group": "P-3m1", "cell": {"a": 3.684, "c": 12.511}, "sites": [["Hf", "2d", "1/3", "2/3", 0.1155], ["Zr", "2d", "1/3", "2/3", 0.3833], ["P", "1a", 0, 0, 0], ["P", "1b", 0, 0, 0.5], ["P", "2d", "1/3", "2/3", 0.7537]]}}, "values": {"formation_energy_eV_per_atom": -1.498, "energy_above_hull_meV_per_atom": 0, "cohesive_energy_eV_per_atom": 6.2, "band_gap_eV": 0.0, "states_at_fermi_level_per_eV_per_atom": 0.29, "unenhanced_sommerfeld_coefficient_mJ_per_K2_per_mol_of_atoms": 0.69, "density_g_per_cm3": 7.51, "volume_Å3_per_atom": 18.34, "magnetic_order": "none", "formation_energy_with_spin_orbit_eV_per_atom": -1.497, "band_gap_with_spin_orbit_eV": 0.0, "states_at_fermi_level_with_spin_orbit_per_eV_per_atom": 0.29, "dimensions_of_bonding": 3, "is_polar": false, "nearest_neighbours_Å": {"Hf–P": 2.57, "Zr–P": 2.58}, "neighbours": {"Hf": "6 P (3 at 2.57 and 3 at 2.68 Å), 1 Zr at 3.34 Å and 9 Hf (3 at 3.58 and 6 at 3.69 Å) [HfP₆ octahedron]", "Zr": "6 P (3 at 2.58 and 3 at 2.73 Å), 1 Hf at 3.34 Å and 9 Zr (3 at 3.61 and 6 at 3.69 Å) [ZrP₆ octahedron, angles 85 to 92°]", "P1": "6 Hf at 2.57 Å", "P2": "6 Zr at 2.58 Å", "P3": "3 Hf at 2.68 Å and 3 Zr at 2.73 Å"}, "lowest_mixture_of_other_formulas": [{"formula": "Hf3ZrP4", "space_group": "P3m1", "share_of_atoms": 0.5, "formation_energy_eV_per_atom": -1.468, "structure_is_from": "OQMD"}, {"formula": "HfZr3P4", "space_group": "P3m1", "share_of_atoms": 0.5, "formation_energy_eV_per_atom": -1.528, "structure_is_from": "OQMD"}], "energy_above_that_mixture_meV_per_atom": 0}, "notes_on_the_results": {"notes": ["Through its 6 P, Hf shares a face with 1 Zr, edges with 9 Hf, and corners with 3 Hf (Hf–P–Hf 180°) and 6 Zr. Through its 6 P, Zr shares a face with 1 Hf, edges with 9 Zr, and corners with 6 Hf and 3 Zr (Zr–P–Zr 180°).", "Another structure of this formula, one from OQMD in space group P6_3mc, lies 2 meV per atom below the crystal, which counts as a tie, and has nearly the same volume.", "No lower state came from starting with parallel spins.", "Its electrons could fill whole bands, but these overlap the next by at least 1.12 eV."]}, "run_times": {"relaxation_and_ground_state": ["The learned potential PET-MAD, first guess at the structure, which DFT may not use (8 atoms): 16 s on 4 vCPUs (Intel Xeon).", "r²SCAN single point, 5 runs (8 atoms): from 10 s (225 k-points, light settings) to 24 s (784 k-points) on 4 vCPUs (Intel Xeon), summing to 84 s.", "r²SCAN relaxation (8 atoms, 300 k-points, 5 steps): 4 s on 16 vCPUs (AMD EPYC).", "r²SCAN single point with band energies (8 atoms, 432 k-points, bands at 182 k-points): 8 s on 16 vCPUs (AMD EPYC).", "r²SCAN single point with density of states (8 atoms, 144 k-points, 1,152-point k-mesh for the density of states): 34 s on 4 vCPUs (Intel Xeon).", "r²SCAN+SOC single point with density of states (8 atoms, 144 k-points, 1,152-point k-mesh for the density of states): 14 s on 16 vCPUs (AMD EPYC).", "Together these used 16 vCPU-minutes."]}}